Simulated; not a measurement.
{"formula": "LiTlI4", "space_group": "I-4", "property": "electric field gradients and quadrupole couplings", "method": {"name": "r²SCAN+rVV10", "program": "dft", "known_error": "In our tests on 74 crystals, 83 quadrupole couplings of various elements lay typically 10% from the measured ones, and within 25% four times in five, though small ones can be far off."}, "notes": ["The gradients are for atoms at rest. Vzz is the tensor's principal value of largest size. A coupling is the size of eQVzz/h, for the isotope's tabulated quadrupole moment Q (Stone, IAEA, INDC(NDS)-0833, 2021).", "Spin–orbit coupling is left out, which can move the gradients at and beside Tl and I. In our tests it moved some heavy elements' by next to nothing, and Bi's in Bi₂Se₃ by over half.", "We haven't compared a gradient at Tl with measurement, so the known error doesn't cover it.", "The remaining notes are on the crystal's structure and ground state.", "The gap of a halide in r²SCAN+rVV10 is typically 25 to 35% too narrow, by our tests.", "With spin–orbit coupling a gap in r²SCAN+rVV10 is usually too narrow, so it needn't be nearer the real one than the gap without."], "structure": {"cell": {"a": 6.266, "c": 12.185}, "sites": [["Li", "2a", 0, 0, 0], ["Tl", "2c", 0, 0.5, 0.25], ["I", "8g", 0.2498, 0.2273, 0.381]], "relaxed_in": "r²SCAN+rVV10", "starting_structure": "a calculated one from the Alexandria database"}, "values": {"sites": {"Li": {"Vzz_1e21_V_per_m2": 0.0}, "Tl": {"Vzz_1e21_V_per_m2": 0.55, "asymmetry": 0.0}, "I": {"Vzz_1e21_V_per_m2": 63.7, "asymmetry": 0.23, "Vzz_axis": "towards a neighbouring Tl", "isotope": "127I", "quadrupole_coupling_size_MHz": 1060, "highest_NQR_line_MHz": 315}}}, "ground_state": {"method": "r²SCAN+rVV10", "program": "dft", "energy_above_hull_meV_per_atom": 49, "magnetic_order": "none"}, "notes_on_the_results": {"notes": ["By Löwdin's projections, I's p orbital along the axis of Vzz holds 1.47 electrons, and the two across it 1.91 each on average. These counts move charge from anions to cations, so they compare only between sites with like neighbours, and to about 0.03 electron. In our tests such counts followed large changes of a gradient, but not always those of about 10%.", "At Li, Vzz is under 0.005 in size, and is counted as zero."]}, "run_times": {"this_property": ["r²SCAN+rVV10 single point with electric field gradients (6 atoms, 144 k-points): 48 s on 4 vCPUs (Intel Xeon).", "r²SCAN+rVV10 single point (6 atoms, 144 k-points): 52 s on 4 vCPUs (Intel Xeon).", "Together these used 6.7 vCPU-minutes."]}}